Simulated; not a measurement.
{"formula": "TiMnPtAl", "space_group": "F-43m", "property": "elastic stiffness", "method": {"name": "r²SCAN, from the stresses under strains of about 1% with the atoms relaxed, at 0 K", "program": "dft", "known_error": "In our tests of r²SCAN on semiconductors and insulators without moments, the bulk modulus was typically 6% from the measured one (167 crystals), and the shear modulus 4%, mostly too high (57)."}, "notes": ["The constants are the independent ones, in Voigt's notation.", "The first three moduli are a polycrystal's, as Hill's means of Reuss's and Voigt's bounds, and they give the sound speeds and the Debye temperature. The hydrostatic bulk modulus is a single crystal's, in the limit of zero pressure. The minimum conductivity is Cahill's estimate of what vibrations alone would carry in the same solid fully disordered, at high temperature, and isn't the crystal's.", "An elastically stable crystal can still have unstable vibrations.", "The values leave out spin–orbit coupling.", "The remaining notes are on the crystal's structure and ground state.", "In an intermetallic compound, boride, carbide or silicide of a transition metal, the gap in r²SCAN can be too wide as well as too narrow."], "structure": {"cell": {"a": 6.014}, "sites": [["Ti", "4a", 0, 0, 0], ["Mn", "4c", 0.25, 0.25, 0.25], ["Pt", "4d", 0.75, 0.75, 0.75], ["Al", "4b", 0.5, 0.5, 0.5]], "relaxed_in": "r²SCAN", "starting_structure": "a calculated one from the Open Quantum Materials Database"}, "values": {"bulk_modulus_GPa": 208, "shear_modulus_GPa": 121, "young_modulus_GPa": 305, "poisson_ratio": 0.26, "elastically_stable": true, "elastic_constants_GPa": {"C11": 360, "C12": 132, "C44": 126}, "density_g_per_cm3": 9.92, "hydrostatic_bulk_modulus_GPa": 208, "bulk_modulus_bounds_GPa": [208, 208], "shear_modulus_bounds_GPa": [121, 121], "universal_anisotropy_index": 0.01, "bulk_over_shear_modulus": 1.71, "young_moduli_along_x_y_z_GPa": [289, 289, 289], "linear_compressibilities_along_x_y_z_per_TPa": [1.6, 1.6, 1.6], "longitudinal_sound_speed_km_per_s": 6.1, "transverse_sound_speed_km_per_s": 3.5, "mean_sound_speed_km_per_s": 3.88, "debye_temperature_K": 485, "minimum_lattice_thermal_conductivity_W_per_m_K": 1.3}, "ground_state": {"method": "r²SCAN", "program": "dft", "energy_above_hull_meV_per_atom": 44, "magnetic_order": "none"}, "run_times": {"this_property": ["r²SCAN relaxation in a fixed cell for the elastic constants, 2 runs (4 atoms, 1,024 k-points, 4 steps): 24 to 35 s each on 4 vCPUs (AMD EPYC)."]}}